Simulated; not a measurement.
{"formula": "CuGe2SiP4", "space_group": "I-42m", "property": "relaxed structure and formation energy", "method": {"name": "r²SCAN", "program": "dft", "known_error": "On compounds other than oxides and halides in our tests, it missed measured formation enthalpies by 0.06 eV per atom and volumes by 1.6% on average. Its competing phases and elements may have used any of our builds. Put on one zero, their energies agreed within 0.13 meV per atom in nine of ten, but about one magnetic run in fifty ended in another state."}, "notes": ["A learned potential took the relaxation's first steps, and DFT finished it. No distortion of lower symmetry was looked for, except any that an order of spins or orbitals brings, so the crystal may be unstable against one.", "The hull is built from a list of measured and predicted phases of these elements, in the same method. Most of those were relaxed by a learned potential and then loosely by DFT, which in a few left the potential's cell as it was.", "In our tests the cohesive energies of 22 transition metals missed by 0.4 eV per atom on average, and a compound carries its elements' errors in proportion.", "The states at the Fermi level are averaged over about 0.1 eV.", "Our list of phases has no other structure of this formula, so none was compared."], "structure": {"cell": {"a": 5.39, "c": 10.53}, "sites": [["Cu", "2a", 0, 0, 0], ["Ge", "4d", 0, 0.5, 0.25], ["Si", "2b", 0, 0, 0.5], ["P", "8i", 0.25, 0.25, 0.3848]], "relaxed_in": "r²SCAN", "before_relaxation": {"source": "a calculated one from the Alexandria database", "space_group": "I-42m", "cell": {"a": 5.428, "c": 10.672}, "sites": [["Cu", "2a", 0, 0, 0], ["Ge", "4d", 0, 0.5, 0.25], ["Si", "2b", 0, 0, 0.5], ["P", "8i", 0.2496, 0.2496, 0.3857]]}}, "values": {"formation_energy_eV_per_atom": -0.094, "energy_above_hull_meV_per_atom": 68, "cohesive_energy_eV_per_atom": 3.83, "band_gap_eV": 0.0, "states_at_fermi_level_per_eV_per_atom": 0.36, "unenhanced_sommerfeld_coefficient_mJ_per_K2_per_mol_of_atoms": 0.85, "density_g_per_cm3": 3.92, "volume_Å3_per_atom": 19.12, "magnetic_order": "none", "dimensions_of_bonding": 3, "is_polar": false, "nearest_neighbours_Å": {"Cu–P": 2.26, "Si–P": 2.26, "Ge–P": 2.38}, "neighbours": {"Cu": "4 P at 2.26 Å [CuP₄ tetrahedron, angles 107 to 115°]", "Ge": "4 P at 2.38 Å [GeP₄ tetrahedron]", "Si": "4 P at 2.26 Å [SiP₄ tetrahedron, angles 107 to 115°]", "P": "1 Si at 2.26 Å, 1 Cu at 2.26 Å and 2 Ge at 2.38 Å"}, "shortest_distances_of_other_pairs_Å": {"Cu–Ge": 3.77, "Ge–Si": 3.77, "Cu–Si": 3.81, "Ge–Ge": 3.81}, "lowest_mixture_of_other_formulas": [{"formula": "CuGe2P3", "space_group": "Cc", "share_of_atoms": 0.375, "formation_energy_eV_per_atom": -0.142, "structure_is_from": "Alexandria"}, {"formula": "CuSi2P3", "space_group": "Cc", "share_of_atoms": 0.375, "formation_energy_eV_per_atom": -0.275, "structure_is_from": "Alexandria"}, {"formula": "GeP", "space_group": "C2/m", "share_of_atoms": 0.25, "formation_energy_eV_per_atom": -0.024, "structure_is_from": "the Materials Project"}], "energy_above_that_mixture_meV_per_atom": 68}, "notes_on_the_results": {"notes": ["Through its 4 P, Cu shares corners with 8 Ge and 4 Si. Through its 4 P, Ge shares corners with 4 Cu, 4 Ge (Ge–P–Ge 107°) and 4 Si. Through its 4 P, Si shares corners with 4 Cu and 8 Ge.", "The formation energy is relative to fcc Cu, diamond Ge, diamond Si and black P (measured enthalpies usually start from red P or else from white P, which lies higher).", "No lower state came from starting with parallel or opposed spins."]}, "run_times": {"relaxation_and_ground_state": ["The learned potential PET-MAD, first guess at the structure, which DFT may not use (8 atoms): 25 s on 4 vCPUs (Intel Xeon).", "r²SCAN single point, 9 runs: from 7 s (8 atoms, 200 k-points, light settings) to 29 s (16 atoms, 100 k-points, spin-polarised, light settings) on 4 vCPUs (AMD EPYC), summing to 2.1 min.", "r²SCAN single point, 2 runs (16 atoms, 128 k-points, spin-polarised, light settings): 15 s each on 16 vCPUs (AMD EPYC).", "r²SCAN relaxation (8 atoms, 245 k-points, 4 steps): 13 s on 4 vCPUs (AMD EPYC).", "r²SCAN single point with band energies (8 atoms, 288 k-points, bands at 153 k-points): 23 s on 4 vCPUs (AMD EPYC).", "Together these used 21 vCPU-minutes."]}}